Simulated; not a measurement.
{"formula": "Na2IrCuH6", "space_group": "P-3m1", "property": "refractive index and optical absorption", "method": {"name": "r²SCAN by independent particles, moved to HSE06's gap, without excitons, local fields, phonons or spin–orbit coupling", "program": "dft", "known_error": "In our tests on 54 crystals with direct gaps over 1.2 eV, it missed the refractive index measured below the gap by 3% on average, while Abbe numbers were about a quarter too high, and absorption near the edge was often only half the measured."}, "notes": ["If p, d or f levels of Ir form a band edge, spin–orbit coupling mixes them, which can brighten a weak or forbidden transition, though not one that parity forbids, and can shrink the spread between polarisations.", "If this gap lies between the filled and the empty d levels of Ir, excitations within that shell can absorb light far below it.", "The onsets share the error of HSE06's gap. In our tests on nine compounds of Pd, Pt or Ir without moments, none an oxide, fluoride or chloride, HSE06 missed the measured gap by 0.3 eV on average, either way.", "The remaining notes are on the crystal's structure and ground state.", "The gap in r²SCAN is typically 20 to 30% too narrow, by our tests."], "caution": "Some of these results are doubtful; see the notes after them.", "structure": {"cell": {"a": 5.141, "c": 4.952}, "sites": [["Na", "2d", "1/3", "2/3", 0.1765], ["Ir", "1a", 0, 0, 0], ["Cu", "1b", 0, 0, 0.5], ["H", "6i", 0.15, 0.85, 0.7938]], "relaxed_in": "r²SCAN", "starting_structure": "a calculated one from the Alexandria database"}, "values": {"refractive_index_at_long_wavelengths": 1.95, "electronic_permittivity": 3.81, "refractive_index_at_589_nm": 2.03, "refractive_index_at_589_nm_by_polarisation": {"across c": 1.89, "along c": 2.29}, "birefringence_at_long_wavelengths": 0.318, "birefringence_at_589_nm": 0.396, "abbe_number": null, "onset_of_direct_absorption_at_1_per_μm_eV": 2.9, "onset_above_band_gap_eV": 0.36, "onset_of_direct_absorption_at_10_per_μm_eV": 3.51, "direct_absorption_at_589_nm_per_μm": 0, "efficiency_of_an_ideal_solar_cell_0.5_μm_thick_by_direct_absorption_percent": 4.8}, "ground_state": {"method": "r²SCAN", "program": "dft", "energy_above_hull_meV_per_atom": 38, "magnetic_order": "none"}, "notes_on_the_results": {"notes": ["Every transition is moved up by 1.12 eV, which makes the least direct gap 2.76 eV, as in HSE06. The band gap in HSE06 is 2.54 eV, and without phonons nothing is absorbed between the two.", "The transition across r²SCAN's least direct gap, at L, is weak: its Kane energy 2|p|²/m is 0.13 eV, as a mean over polarisations (0.19 across c and 0.00 along c). The first transition at that point whose mean Kane energy is 1 eV or more lies 2.07 eV higher.", "Some polarisation reaches 1 per μm at 2.80 eV, and at 3.36 eV all of them do, a spread of 0.56 eV. By axis, it is first reached at 2.80 eV across c and 3.36 eV along c.", "Up to 10 eV, the mean ε₂, smoothed by 0.1 eV, has peaks of 2.2 at 4.5 eV and 5.7 at 7.9 eV.", "The mean index rises by 0.0775 from 656 to 486 nm, for an Abbe number of 13.4, which doesn't count, since with phonons the crystal would absorb some of that light across its indirect gap.", "Sunlight (AM1.5G) offers 5.7 mA/cm² above the band gap of 2.54 eV, of which a film 500 nm thick on a mirror, with no reflection at its front, absorbs 2.4 by direct transitions. With only the radiative loss of a perfect absorber with that gap, a film's efficiency would be 4.8%.", "Spin–orbit coupling, which is left out, narrows the band gap by 0.11 eV, but hardly changes the least direct one."]}, "run_times": {"this_property": ["HSE06 single point (10 atoms, 144 k-points): 11 s on 16 vCPUs (Intel Xeon).", "r²SCAN single point with independent-particle optics (10 atoms, 180 k-points, 45-point k-mesh for the optics, 62 bands, k·p interpolation between the k-points): 31 s on 4 vCPUs (Intel Xeon).", "r²SCAN single point with independent-particle optics (10 atoms, 180 k-points, 1 k-point for the optics, 20 empty bands): 8 s on 4 vCPUs (Intel Xeon).", "Together these used 5.5 vCPU-minutes."]}}